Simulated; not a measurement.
{"material": "amorphous Fe₇₁P₁₇Nb₁₂", "nominal_atomic_percent": {"Fe": 71.0, "Nb": 12.0, "P": 17.0}, "how_its_cells_were_made": "The learned potential PET-OMat-S 1.0 cooled 4 melts of about 100 atoms (starting temperature 1700 to 1800 K) at 19 to 20 K/ps, with its pressure corrected to DFT's, to 45% of their starting temperature, and then to 300 K in a few ps. VASP, in r²SCAN at one k-point, with collinear spin from a ferromagnetic start, then relaxed each glass's atoms and volume at 0 K. So fast a quench leaves more disorder than a real glass has, and the composition may really crystallise or unmix.", "cell": "Number 1 of 4. One cell's values scatter about the glass's.", "atoms_in_the_cell": {"Fe": 69, "Nb": 12, "P": 16}, "structure": {"method": "A learned potential's quench, relaxed in r²SCAN by VASP.", "cubic_cell_side_angstrom": 10.695, "positions_angstrom": {"Fe": [[9.52, 2.86, 3.67], [8.88, 5.43, 3.9], [2.58, 5.47, 6.28], [5.69, 2.16, 1.51], [4.19, 2.55, 3.54], [2.83, 9.49, 5.97], [0.18, 4.47, 2.18], [8.49, 10.43, 9.65], [8.18, 9.84, 3.17], [0.02, 2.18, 5.99], [2.44, 2.92, 5.76], [9.79, 0.48, 7.75], [10.25, 0.29, 4.14], [4.52, 7.72, 6.62], [7.36, 0.4, 7.35], [9.33, 8.26, 4.54], [1.88, 4.92, 10.1], [4.67, 3.69, 5.81], [4.97, 6.03, 4.58], [3.13, 1.3, 1.45], [7.32, 1.59, 3.23], [9.16, 1.99, 10.34], [5.07, 4.47, 2.12], [2.42, 10.06, 3.58], [0.29, 6.53, 3.28], [0.54, 4.32, 4.78], [6.87, 3.79, 4.13], [9.0, 2.81, 7.93], [5.53, 4.22, 8.62], [4.27, 5.45, 10.61], [4.56, 6.94, 2.16], [6.18, 9.46, 8.64], [6.8, 8.58, 6.28], [6.87, 7.66, 4.07], [6.21, 8.87, 1.82], [0.24, 6.44, 0.74], [2.81, 3.58, 1.46], [5.04, 0.25, 2.76], [0.19, 9.02, 2.08], [1.41, 2.35, 3.44], [2.83, 7.33, 4.77], [9.58, 1.0, 1.93], [4.28, 2.8, 10.3], [6.77, 5.26, 6.04], [7.85, 4.38, 9.45], [0.43, 6.51, 8.81], [2.24, 7.74, 2.51], [7.36, 0.49, 1.05], [0.33, 9.69, 6.15], [4.0, 0.81, 5.21], [4.97, 7.85, 10.37], [7.45, 8.4, 10.37], [1.85, 7.69, 7.25], [9.08, 5.44, 7.82], [6.47, 10.36, 4.71], [4.59, 8.81, 3.91], [10.15, 8.42, 10.3], [0.65, 4.15, 7.56], [8.35, 1.62, 5.47], [5.33, 10.58, 10.67], [10.2, 4.32, 10.05], [2.0, 7.75, 10.33], [3.36, 6.44, 8.62], [0.51, 2.49, 0.94], [6.9, 3.06, 6.99], [3.19, 3.91, 8.06], [9.04, 4.07, 5.88], [2.09, 2.62, 9.77], [6.63, 6.16, 0.43]], "Nb": [[8.71, 7.19, 1.89], [6.64, 6.73, 8.38], [3.41, 9.4, 1.18], [2.75, 4.87, 3.72], [9.04, 8.4, 7.88], [3.45, 9.28, 8.71], [0.79, 0.04, 10.38], [8.18, 3.6, 1.49], [6.82, 1.83, 9.49], [0.08, 6.48, 5.97], [1.87, 0.82, 7.71], [4.61, 1.5, 7.83]], "P": [[8.87, 6.49, 9.93], [5.03, 9.96, 6.68], [8.72, 10.06, 5.81], [3.3, 0.71, 9.94], [6.13, 3.93, 0.12], [8.29, 6.79, 6.06], [4.74, 5.56, 7.03], [0.74, 9.18, 8.43], [1.68, 0.76, 5.26], [1.12, 0.44, 2.07], [0.16, 2.2, 8.93], [6.0, 1.9, 5.2], [0.9, 8.46, 4.34], [6.81, 5.76, 2.78], [8.94, 9.6, 1.05], [2.41, 5.85, 1.41]]}}, "density": {"method": "The volume that VASP's r²SCAN gave after the learned potential's quench.", "known_error": "Against 31 measured amorphous metals it was 3% high on average, and its root-mean-square error in a change was 9%.", "g_per_cm3": 7.42}}